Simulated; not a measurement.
{"material": "amorphous Al₀.₉Hf₀.₁O₁.₅₅ on GaN", "family": "amorphous insulators on GaN and silicon carbide", "design": {"channel": "GaN", "host": "Al", "guest": "Hf", "share": 0.1, "nitrogen": 0}, "what": "one periodic stack of amorphous Al₀.₉Hf₀.₁O₁.₅₅ and GaN(0001), with two interfaces", "formula": "Al44Ga120Hf5H18N120O85", "method": "Quenched from the melt with the learned potential PET-MAD, and partly relaxed in r²SCAN with the channel's inner planes held. The barriers use this stack's line-up, HSE06 edges for the channel, and dielectric-dependent PBE0 edges for the vibrating glass. The channel is two mirrored halves, whose backs are capped with hydrogen and face each other across a gap.", "check_against_measurements": {"summary": "Barriers for holes were compared with 18 photoemission values from three groups, mostly of simple oxides on GaN. A change of insulator within one group's values was 0.63 eV off, against 1.03 eV for predicting no change, but among the metal oxides alone it was hardly better than predicting no change. Barriers for electrons failed the same check (1.6 eV off, no better than no change), and oxynitrides, the interface's own dipole and the other properties are unchecked.", "properties": {"barrier for holes": {"bar": "missed, with an error in a change of 0.63 eV, where 0.5 was allowed and predicting no change gives 1.03", "least_change_taken_as_resolved": "0.65 eV"}}, "failed": {"barrier for electrons": "an error in a change of 1.63 eV, against a bar of 0.50 and 1.60 for predicting no change"}}, "known_limit": "Against 12 measured cases on GaN and SiC, ten of this method's conduction edges were within about 0.8 eV, as often high as low. MgO's was about 3 eV too low, and that of an oxide of Al and Ti 1.5 eV too high. So a change in the barrier for electrons between insulators was no better than predicting none.", "caveats": ["By our own rule, a cell is partly crystallised if its cations' strongest Bragg peak is over half a perfect crystal's. Glassy ones have 0.15 to 0.4 of it, and some lie between.", "The hybrid's gaps of these glasses can miss those of real films by about 2 eV either way. Silica's is 9.9 eV against a measured 8.9 (Afanas'ev and Stesmans, 2000), and MgO's barriers on GaN are 2.3 eV for holes and 0.1 for electrons, against a measured 1.2 and 2.8 (Supardan and colleagues, 2019)."], "against_photoemission": "This very pair wasn't compared. In the check's Al₂O₃ on GaN, the insulator's conduction edge over the channel's valence edge is 0.13 eV above the median of 3 series of measurements (whose values span 0.8 eV), and the barrier for holes is within 0.1 eV of the median of 2 series of measurements (whose values span 0.8 eV). This design may miss by another amount.", "quench_ps": 14.1, "partly_crystallised": false, "strongest_bragg_peak_of_the_cations": 0.314, "barriers_ev": {"electrons": 2.381, "holes": 1.571}, "r2scan_gap_at_one_k_point_ev": 2.175, "largest_force_left_ev_angstrom": 0.131, "structure_from_learned_potential": {"lattice_angstrom": [[9.567, 5.524, 0.0], [-9.567, 5.524, 0.0], [0.0, 0.0, 45.485]], "sites_fractional": [["Ga", 0.9983, 0.4949, 0.6151], ["Ga", 0.1662, 0.8307, 0.6182], ["Ga", 0.9976, 0.0094, 0.619], ["Ga", 0.1644, 0.3309, 0.6155], ["Ga", 0.3398, 0.6636, 0.6164], ["Ga", 0.3305, 0.1561, 0.6149], ["Ga", 0.4961, 0.483, 0.6166], ["Ga", 0.6677, 0.8305, 0.6148], ["Ga", 0.4966, 0.9933, 0.6139], ["Ga", 0.6646, 0.3262, 0.6163], ["Ga", 0.8325, 0.6611, 0.6219], ["Ga", 0.8279, 0.1596, 0.617], ["N", 0.169, 0.6636, 0.6041], ["N", 0.3275, 0.989, 0.6009], ["N", 0.1673, 0.1649, 0.6027], ["N", 0.3353, 0.4954, 0.6023], ["N", 0.5007, 0.828, 0.6009], ["N", 0.4988, 0.3226, 0.6012], ["N", 0.6655, 0.6575, 0.6056], ["N", 0.8314, 0.9976, 0.6013], ["N", 0.6637, 0.1611, 0.6019], ["N", 0.8306, 0.4988, 0.6032], ["N", 0.9964, 0.8337, 0.6068], ["N", 0.995, 0.327, 0.6024], ["Ga", 0.1677, 0.6671, 0.5603], ["Ga", 0.3323, 0.9983, 0.5589], ["Ga", 0.1664, 0.166, 0.5598], ["Ga", 0.3339, 0.4997, 0.5596], ["Ga", 0.5001, 0.8325, 0.5589], ["Ga", 0.5001, 0.332, 0.5591], ["Ga", 0.6672, 0.6649, 0.5608], ["Ga", 0.8336, 0.0004, 0.5593], ["Ga", 0.6667, 0.1663, 0.5594], ["Ga", 0.8324, 0.5005, 0.5602], ["Ga", 0.999, 0.8335, 0.5616], ["Ga", 0.999, 0.3321, 0.5596], ["N", 0.0, 0.5, 0.5457], ["N", 0.1667, 0.8333, 0.5457], ["N", 0.0, 0.0, 0.5457], ["N", 0.1667, 0.3333, 0.5457], ["N", 0.3333, 0.6667, 0.5457], ["N", 0.3333, 0.1667, 0.5457], ["N", 0.5, 0.5, 0.5457], ["N", 0.6667, 0.8333, 0.5457], ["N", 0.5, 0.0, 0.5457], ["N", 0.6667, 0.3333, 0.5457], ["N", 0.8333, 0.6667, 0.5457], ["N", 0.8333, 0.1667, 0.5457], ["Ga", 0.0, 0.5, 0.5027], ["Ga", 0.1667, 0.8333, 0.5027], ["Ga", 0.0, 0.0, 0.5027], ["Ga", 0.1667, 0.3333, 0.5027], ["Ga", 0.3333, 0.6667, 0.5027], ["Ga", 0.3333, 0.1667, 0.5027], ["Ga", 0.5, 0.5, 0.5027], ["Ga", 0.6667, 0.8333, 0.5027], ["Ga", 0.5, 0.0, 0.5027], ["Ga", 0.6667, 0.3333, 0.5027], ["Ga", 0.8333, 0.6667, 0.5027], ["Ga", 0.8333, 0.1667, 0.5027], ["N", 0.1667, 0.6667, 0.4886], ["N", 0.3333, 1.0, 0.4886], ["N", 0.1667, 0.1667, 0.4886], ["N", 0.3333, 0.5, 0.4886], ["N", 0.5, 0.8333, 0.4886], ["N", 0.5, 0.3333, 0.4886], ["N", 0.6667, 0.6667, 0.4886], ["N", 0.8333, 1.0, 0.4886], ["N", 0.6667, 0.1667, 0.4886], ["N", 0.8333, 0.5, 0.4886], ["N", 0.0, 0.8333, 0.4886], ["N", 1.0, 0.3333, 0.4886], ["Ga", 0.1667, 0.6667, 0.4456], ["Ga", 0.3333, 1.0, 0.4456], ["Ga", 0.1667, 0.1667, 0.4456], ["Ga", 0.3333, 0.5, 0.4456], ["Ga", 0.5, 0.8333, 0.4456], ["Ga", 0.5, 0.3333, 0.4456], ["Ga", 0.6667, 0.6667, 0.4456], ["Ga", 0.8333, 1.0, 0.4456], ["Ga", 0.6667, 0.1667, 0.4456], ["Ga", 0.8333, 0.5, 0.4456], ["Ga", 0.0, 0.8333, 0.4456], ["Ga", 1.0, 0.3333, 0.4456], ["N", 0.0, 0.5, 0.4315], ["N", 0.1667, 0.8333, 0.4315], ["N", 0.0, 0.0, 0.4315], ["N", 0.1667, 0.3333, 0.4315], ["N", 0.3333, 0.6667, 0.4315], ["N", 0.3333, 0.1667, 0.4315], ["N", 0.5, 0.5, 0.4315], ["N", 0.6667, 0.8333, 0.4315], ["N", 0.5, 0.0, 0.4315], ["N", 0.6667, 0.3333, 0.4315], ["N", 0.8333, 0.6667, 0.4315], ["N", 0.8333, 0.1667, 0.4315], ["Ga", 0.0, 0.5, 0.3885], ["Ga", 0.1667, 0.8333, 0.3885], ["Ga", 0.0, 0.0, 0.3885], ["Ga", 0.1667, 0.3333, 0.3885], ["Ga", 0.3333, 0.6667, 0.3885], ["Ga", 0.3333, 0.1667, 0.3885], ["Ga", 0.5, 0.5, 0.3885], ["Ga", 0.6667, 0.8333, 0.3885], ["Ga", 0.5, 0.0, 0.3885], ["Ga", 0.6667, 0.3333, 0.3885], ["Ga", 0.8333, 0.6667, 0.3885], ["Ga", 0.8333, 0.1667, 0.3885], ["N", 0.1667, 0.6667, 0.3744], ["N", 0.3333, 1.0, 0.3744], ["N", 0.1667, 0.1667, 0.3744], ["N", 0.3333, 0.5, 0.3744], ["N", 0.5, 0.8333, 0.3744], ["N", 0.5, 0.3333, 0.3744], ["N", 0.6667, 0.6667, 0.3744], ["N", 0.8333, 1.0, 0.3744], ["N", 0.6667, 0.1667, 0.3744], ["N", 0.8333, 0.5, 0.3744], ["N", 0.0, 0.8333, 0.3744], ["N", 1.0, 0.3333, 0.3744], ["H", 0.3333, 1.0, 0.352], ["H", 0.1667, 0.1667, 0.352], ["H", 0.3333, 0.5, 0.352], ["H", 0.5, 0.8333, 0.352], ["H", 0.6667, 0.6667, 0.352], ["H", 0.6667, 0.1667, 0.352], ["H", 0.8333, 0.5, 0.352], ["H", 0.0, 0.8333, 0.352], ["H", 1.0, 0.3333, 0.352], ["Ga", 0.0061, 0.5007, 0.9987], ["Ga", 0.1645, 0.8291, 0.9983], ["Ga", 0.0049, 0.9987, 0.9996], ["Ga", 0.1654, 0.3337, 0.0015], ["Ga", 0.3317, 0.6701, 0.9996], ["Ga", 0.3357, 0.1701, 0.0023], ["Ga", 0.5061, 0.5028, 0.0007], ["Ga", 0.6675, 0.8327, 0.0015], ["Ga", 0.5027, 0.9961, 0.0008], ["Ga", 0.6677, 0.3308, 0.002], ["Ga", 0.8344, 0.6708, 0.0007], ["Ga", 0.8374, 0.1694, 0.0012], ["N", 0.1661, 0.6668, 0.0147], ["N", 0.334, 0.9987, 0.0121], ["N", 0.1669, 0.1666, 0.015], ["N", 0.336, 0.5022, 0.0123], ["N", 0.5004, 0.8312, 0.0153], ["N", 0.5036, 0.3356, 0.0154], ["N", 0.668, 0.6674, 0.0156], ["N", 0.8376, 0.0009, 0.0128], ["N", 0.6681, 0.1646, 0.0151], ["N", 0.8365, 0.5012, 0.012], ["N", 0.003, 0.8342, 0.0146], ["N", 0.0008, 0.335, 0.0153], ["Ga", 0.1665, 0.6667, 0.057], ["Ga", 0.3329, 0.9989, 0.0565], ["Ga", 0.1661, 0.1663, 0.0575], ["Ga", 0.334, 0.5009, 0.0566], ["Ga", 0.4998, 0.8327, 0.0576], ["Ga", 0.5006, 0.334, 0.0579], ["Ga", 0.6669, 0.6667, 0.0578], ["Ga", 0.8344, 0.0002, 0.0568], ["Ga", 0.6668, 0.166, 0.0576], ["Ga", 0.8347, 0.5007, 0.0565], ["Ga", 0.001, 0.8338, 0.0571], ["Ga", 0.0001, 0.3341, 0.0576], ["N", 0.0, 0.5, 0.0712], ["N", 0.1667, 0.8333, 0.0712], ["N", 0.0, 0.0, 0.0712], ["N", 0.1667, 0.3333, 0.0712], ["N", 0.3333, 0.6667, 0.0712], ["N", 0.3333, 0.1667, 0.0712], ["N", 0.5, 0.5, 0.0712], ["N", 0.6667, 0.8333, 0.0712], ["N", 0.5, 0.0, 0.0712], ["N", 0.6667, 0.3333, 0.0712], ["N", 0.8333, 0.6667, 0.0712], ["N", 0.8333, 0.1667, 0.0712], ["Ga", 0.0, 0.5, 0.1142], ["Ga", 0.1667, 0.8333, 0.1142], ["Ga", 0.0, 0.0, 0.1142], ["Ga", 0.1667, 0.3333, 0.1142], ["Ga", 0.3333, 0.6667, 0.1142], ["Ga", 0.3333, 0.1667, 0.1142], ["Ga", 0.5, 0.5, 0.1142], ["Ga", 0.6667, 0.8333, 0.1142], ["Ga", 0.5, 0.0, 0.1142], ["Ga", 0.6667, 0.3333, 0.1142], ["Ga", 0.8333, 0.6667, 0.1142], ["Ga", 0.8333, 0.1667, 0.1142], ["N", 0.1667, 0.6667, 0.1283], ["N", 0.3333, 1.0, 0.1283], ["N", 0.1667, 0.1667, 0.1283], ["N", 0.3333, 0.5, 0.1283], ["N", 0.5, 0.8333, 0.1283], ["N", 0.5, 0.3333, 0.1283], ["N", 0.6667, 0.6667, 0.1283], ["N", 0.8333, 1.0, 0.1283], ["N", 0.6667, 0.1667, 0.1283], ["N", 0.8333, 0.5, 0.1283], ["N", 0.0, 0.8333, 0.1283], ["N", 1.0, 0.3333, 0.1283], ["Ga", 0.1667, 0.6667, 0.1713], ["Ga", 0.3333, 1.0, 0.1713], ["Ga", 0.1667, 0.1667, 0.1713], ["Ga", 0.3333, 0.5, 0.1713], ["Ga", 0.5, 0.8333, 0.1713], ["Ga", 0.5, 0.3333, 0.1713], ["Ga", 0.6667, 0.6667, 0.1713], ["Ga", 0.8333, 1.0, 0.1713], ["Ga", 0.6667, 0.1667, 0.1713], ["Ga", 0.8333, 0.5, 0.1713], ["Ga", 0.0, 0.8333, 0.1713], ["Ga", 1.0, 0.3333, 0.1713], ["N", 0.0, 0.5, 0.1854], ["N", 0.1667, 0.8333, 0.1854], ["N", 0.0, 0.0, 0.1854], ["N", 0.1667, 0.3333, 0.1854], ["N", 0.3333, 0.6667, 0.1854], ["N", 0.3333, 0.1667, 0.1854], ["N", 0.5, 0.5, 0.1854], ["N", 0.6667, 0.8333, 0.1854], ["N", 0.5, 0.0, 0.1854], ["N", 0.6667, 0.3333, 0.1854], ["N", 0.8333, 0.6667, 0.1854], ["N", 0.8333, 0.1667, 0.1854], ["Ga", 0.0, 0.5, 0.2284], ["Ga", 0.1667, 0.8333, 0.2284], ["Ga", 0.0, 0.0, 0.2284], ["Ga", 0.1667, 0.3333, 0.2284], ["Ga", 0.3333, 0.6667, 0.2284], ["Ga", 0.3333, 0.1667, 0.2284], ["Ga", 0.5, 0.5, 0.2284], ["Ga", 0.6667, 0.8333, 0.2284], ["Ga", 0.5, 0.0, 0.2284], ["Ga", 0.6667, 0.3333, 0.2284], ["Ga", 0.8333, 0.6667, 0.2284], ["Ga", 0.8333, 0.1667, 0.2284], ["N", 0.1667, 0.6667, 0.2425], ["N", 0.3333, 1.0, 0.2425], ["N", 0.1667, 0.1667, 0.2425], ["N", 0.3333, 0.5, 0.2425], ["N", 0.5, 0.8333, 0.2425], ["N", 0.5, 0.3333, 0.2425], ["N", 0.6667, 0.6667, 0.2425], ["N", 0.8333, 1.0, 0.2425], ["N", 0.6667, 0.1667, 0.2425], ["N", 0.8333, 0.5, 0.2425], ["N", 0.0, 0.8333, 0.2425], ["N", 1.0, 0.3333, 0.2425], ["H", 0.3333, 1.0, 0.2649], ["H", 0.1667, 0.1667, 0.2649], ["H", 0.3333, 0.5, 0.2649], ["H", 0.5, 0.8333, 0.2649], ["H", 0.6667, 0.6667, 0.2649], ["H", 0.6667, 0.1667, 0.2649], ["H", 0.8333, 0.5, 0.2649], ["H", 0.0, 0.8333, 0.2649], ["H", 1.0, 0.3333, 0.2649], ["O", 0.2151, 0.3017, 0.7043], ["O", 0.9297, 0.0601, 0.7059], ["O", 0.6227, 0.2708, 0.8602], ["O", 0.553, 0.503, 0.9603], ["Al", 0.0858, 0.1265, 0.8845], ["Al", 0.5753, 0.1497, 0.8309], ["Al", 0.4977, 0.8182, 0.9436], ["O", 0.1577, 0.9348, 0.8097], ["Al", 0.961, 0.5972, 0.8789], ["Al", 0.34, 0.9673, 0.6761], ["Al", 0.5351, 0.9392, 0.7295], ["O", 0.3936, 0.6661, 0.6563], ["Al", 0.9749, 0.4435, 0.7239], ["Al", 0.3845, 0.285, 0.8264], ["Al", 0.0818, 0.5135, 0.7795], ["O", 0.3292, 0.7176, 0.9606], ["O", 0.9428, 0.7053, 0.8497], ["Al", 0.7613, 0.3002, 0.8879], ["O", 0.4267, 0.3435, 0.8621], ["O", 0.3178, 0.5757, 0.7129], ["Al", 0.5053, 0.4088, 0.7661], ["O", 0.8206, 0.4339, 0.7043], ["O", 0.4628, 0.9487, 0.6532], ["Al", 0.7991, 0.0129, 0.6766], ["Al", 0.4867, 0.6218, 0.7362], ["Al", 0.2621, 0.9903, 0.8455], ["Hf", 0.8106, 0.778, 0.87], ["O", 0.0372, 0.6955, 0.911], ["O", 0.1282, 0.2983, 0.9617], ["O", 0.2104, 0.8119, 0.8491], ["Al", 0.5128, 0.2052, 0.7336], ["O", 0.4629, 0.8617, 0.9074], ["O", 0.3856, 0.6947, 0.855], ["Al", 0.1729, 0.1789, 0.9465], ["O", 0.0471, 0.4949, 0.9591], ["O", 0.8729, 0.6899, 0.7299], ["Al", 0.6681, 0.1584, 0.9471], ["O", 0.0874, 0.2561, 0.8577], ["O", 0.8512, 0.6521, 0.6655], ["O", 0.1251, 0.6264, 0.8107], ["Al", 0.0168, 0.653, 0.6743], ["Al", 0.8075, 0.7159, 0.7661], ["O", 0.9127, 0.4464, 0.7612], ["O", 0.3718, 0.048, 0.8816], ["Al", 0.5051, 0.0134, 0.8881], ["Al", 0.4864, 0.2628, 0.6741], ["O", 0.0264, 0.2235, 0.91], ["Al", 0.8742, 0.3496, 0.8268], ["O", 0.382, 0.2083, 0.7586], ["O", 0.6381, 0.8067, 0.9616], ["O", 0.633, 0.3585, 0.7577], ["O", 0.7175, 0.2197, 0.8057], ["O", 0.2019, 0.1006, 0.8593], ["Al", 0.3551, 0.1975, 0.8869], ["O", 0.6298, 0.5951, 0.7534], ["O", 0.961, 0.7126, 0.7811], ["O", 0.0976, 0.1632, 0.7559], ["O", 0.4298, 0.113, 0.7001], ["O", 0.2276, 0.2395, 0.8069], ["Al", 0.5142, 0.8391, 0.672], ["Al", 0.0119, 0.3345, 0.8808], ["Al", 0.057, 0.7495, 0.8161], ["O", 0.18, 0.7012, 0.7579], ["Al", 0.1548, 0.6559, 0.9378], ["O", 0.1159, 0.4353, 0.7483], ["O", 0.3434, 0.1214, 0.6537], ["O", 0.9729, 0.494, 0.6552], ["O", 0.3401, 0.2206, 0.9628], ["O", 0.9179, 0.3659, 0.9105], ["O", 0.7861, 0.4737, 0.888], ["O", 0.1642, 0.8183, 0.6607], ["O", 0.0521, 0.5136, 0.8623], ["Al", 0.0476, 0.7424, 0.7457], ["O", 0.5446, 0.9963, 0.8505], ["O", 0.7713, 0.7078, 0.911], ["Al", 0.7826, 0.9016, 0.7989], ["O", 0.221, 0.5989, 0.908], ["O", 0.2249, 0.1752, 0.9113], ["O", 0.9323, 0.043, 0.8136], ["O", 0.759, 0.7219, 0.8053], ["O", 0.1715, 0.3615, 0.6552], ["Al", 0.0558, 0.2278, 0.6828], ["Hf", 0.3532, 0.4841, 0.6791], ["Al", 0.7541, 0.3573, 0.7801], ["O", 0.9761, 0.9391, 0.8943], ["Al", 0.0585, 0.2171, 0.8195], ["O", 0.8354, 0.891, 0.761], ["O", 0.5694, 0.0915, 0.746], ["O", 0.8241, 0.7132, 0.9619], ["Al", 0.6067, 0.4162, 0.8761], ["O", 0.6594, 0.3122, 0.6573], ["O", 0.018, 0.3536, 0.8069], ["Al", 0.2017, 0.3405, 0.7415], ["O", 0.4084, 0.1321, 0.8219], ["O", 0.0784, 0.6373, 0.7101], ["O", 0.4676, 0.7696, 0.7456], ["O", 0.6762, 0.8654, 0.6544], ["O", 0.3748, 0.4499, 0.7546], ["O", 0.6168, 0.8715, 0.8053], ["Al", 0.5075, 0.3349, 0.9469], ["O", 0.8049, 0.4683, 0.8137], ["Al", 0.2805, 0.7014, 0.7273], ["Al", 0.3907, 0.6813, 0.8952], ["Hf", 0.9767, 0.82, 0.9323], ["O", 0.6634, 0.5748, 0.8564], ["O", 0.6856, 0.8459, 0.8628], ["O", 0.0472, 0.0064, 0.9586], ["Hf", 0.2044, 0.0799, 0.7779], ["O", 0.1245, 0.7904, 0.9587], ["O", 0.966, 0.3198, 0.6974], ["O", 0.6264, 0.2847, 0.9615], ["O", 0.5284, 0.4222, 0.8056], ["O", 0.5457, 0.3606, 0.7082], ["Al", 0.9755, 0.0045, 0.7376], ["O", 0.6415, 0.947, 0.7], ["O", 0.3724, 0.8524, 0.7037], ["Hf", 0.7155, 0.5537, 0.7039], ["O", 0.0979, 0.9338, 0.7439], ["O", 0.5031, 0.6655, 0.92], ["O", 0.976, 0.0793, 0.6547], ["Al", 0.2096, 0.6555, 0.8457], ["O", 0.8353, 0.2022, 0.9606], ["O", 0.6462, 0.1472, 0.909], ["O", 0.7999, 0.1657, 0.6577], ["O", 0.5126, 0.3243, 0.9094], ["O", 0.5451, 0.9927, 0.9609], ["O", 0.8497, 0.2608, 0.8598], ["Al", 0.8309, 0.3325, 0.6739], ["Al", 0.5568, 0.8454, 0.8405], ["Al", 0.6996, 0.5525, 0.8201], ["O", 0.4671, 0.4135, 0.6559], ["Al", 0.9955, 0.3208, 0.9402], ["Al", 0.647, 0.6705, 0.9405], ["O", 0.5586, 0.61, 0.7004]]}, "structure_after_r2scan": {"lattice_angstrom": [[9.567, 5.524, 0.0], [-9.567, 5.524, 0.0], [0.0, 0.0, 45.485]], "sites_fractional": [["Ga", 0.9978, 0.4961, 0.6146], ["Ga", 0.1666, 0.8332, 0.6181], ["Ga", 0.9978, 0.0117, 0.6193], ["Ga", 0.1644, 0.333, 0.6157], ["Ga", 0.3398, 0.666, 0.6164], ["Ga", 0.3314, 0.1588, 0.6147], ["Ga", 0.4964, 0.4853, 0.6166], ["Ga", 0.6675, 0.833, 0.6153], ["Ga", 0.497, 0.9956, 0.614], ["Ga", 0.6649, 0.3282, 0.6165], ["Ga", 0.8329, 0.6634, 0.622], ["Ga", 0.8285, 0.1619, 0.6172], ["N", 0.1688, 0.6655, 0.6039], ["N", 0.328, 0.9911, 0.6008], ["N", 0.1676, 0.167, 0.6028], ["N", 0.3355, 0.4976, 0.6024], ["N", 0.501, 0.8304, 0.6009], ["N", 0.4997, 0.3252, 0.6012], ["N", 0.6658, 0.6601, 0.6057], ["N", 0.8317, 0.9995, 0.6015], ["N", 0.6643, 0.1632, 0.6019], ["N", 0.8301, 0.5007, 0.603], ["N", 0.9967, 0.8357, 0.6066], ["N", 0.9953, 0.3286, 0.6022], ["Ga", 0.1678, 0.6674, 0.5603], ["Ga", 0.3323, 0.9985, 0.559], ["Ga", 0.1663, 0.1663, 0.56], ["Ga", 0.3339, 0.4999, 0.5597], ["Ga", 0.5002, 0.8329, 0.559], ["Ga", 0.5003, 0.3323, 0.5592], ["Ga", 0.6673, 0.6655, 0.561], ["Ga", 0.8336, 0.0006, 0.5595], ["Ga", 0.6668, 0.1666, 0.5596], ["Ga", 0.8321, 0.5007, 0.5602], ["Ga", 0.9989, 0.8338, 0.5617], ["Ga", 0.9989, 0.3321, 0.5596], ["N", 0.0, 0.5, 0.5457], ["N", 0.1667, 0.8333, 0.5457], ["N", 0.0, 0.0, 0.5457], ["N", 0.1667, 0.3333, 0.5457], ["N", 0.3333, 0.6667, 0.5457], ["N", 0.3333, 0.1667, 0.5457], ["N", 0.5, 0.5, 0.5457], ["N", 0.6667, 0.8333, 0.5457], ["N", 0.5, 0.0, 0.5457], ["N", 0.6667, 0.3333, 0.5457], ["N", 0.8333, 0.6667, 0.5457], ["N", 0.8333, 0.1667, 0.5457], ["Ga", 0.0, 0.5, 0.5027], ["Ga", 0.1667, 0.8333, 0.5027], ["Ga", 0.0, 0.0, 0.5027], ["Ga", 0.1667, 0.3333, 0.5027], ["Ga", 0.3333, 0.6667, 0.5027], ["Ga", 0.3333, 0.1667, 0.5027], ["Ga", 0.5, 0.5, 0.5027], ["Ga", 0.6667, 0.8333, 0.5027], ["Ga", 0.5, 0.0, 0.5027], ["Ga", 0.6667, 0.3333, 0.5027], ["Ga", 0.8333, 0.6667, 0.5027], ["Ga", 0.8333, 0.1667, 0.5027], ["N", 0.1667, 0.6667, 0.4886], ["N", 0.3333, 1.0, 0.4886], ["N", 0.1667, 0.1667, 0.4886], ["N", 0.3333, 0.5, 0.4886], ["N", 0.5, 0.8333, 0.4886], ["N", 0.5, 0.3333, 0.4886], ["N", 0.6667, 0.6667, 0.4886], ["N", 0.8333, 1.0, 0.4886], ["N", 0.6667, 0.1667, 0.4886], ["N", 0.8333, 0.5, 0.4886], ["N", 0.0, 0.8333, 0.4886], ["N", 1.0, 0.3333, 0.4886], ["Ga", 0.1667, 0.6667, 0.4456], ["Ga", 0.3333, 1.0, 0.4456], ["Ga", 0.1667, 0.1667, 0.4456], ["Ga", 0.3333, 0.5, 0.4456], ["Ga", 0.5, 0.8333, 0.4456], ["Ga", 0.5, 0.3333, 0.4456], ["Ga", 0.6667, 0.6667, 0.4456], ["Ga", 0.8333, 1.0, 0.4456], ["Ga", 0.6667, 0.1667, 0.4456], ["Ga", 0.8333, 0.5, 0.4456], ["Ga", 0.0, 0.8333, 0.4456], ["Ga", 1.0, 0.3333, 0.4456], ["N", 0.0, 0.5, 0.4315], ["N", 0.1667, 0.8333, 0.4315], ["N", 0.0, 0.0, 0.4315], ["N", 0.1667, 0.3333, 0.4315], ["N", 0.3333, 0.6667, 0.4315], ["N", 0.3333, 0.1667, 0.4315], ["N", 0.5, 0.5, 0.4315], ["N", 0.6667, 0.8333, 0.4315], ["N", 0.5, 0.0, 0.4315], ["N", 0.6667, 0.3333, 0.4315], ["N", 0.8333, 0.6667, 0.4315], ["N", 0.8333, 0.1667, 0.4315], ["Ga", 0.0, 0.5, 0.3885], ["Ga", 0.1667, 0.8333, 0.3885], ["Ga", 0.0, 0.0, 0.3885], ["Ga", 0.1667, 0.3333, 0.3885], ["Ga", 0.3333, 0.6667, 0.3885], ["Ga", 0.3333, 0.1667, 0.3885], ["Ga", 0.5, 0.5, 0.3885], ["Ga", 0.6667, 0.8333, 0.3885], ["Ga", 0.5, 0.0, 0.3885], ["Ga", 0.6667, 0.3333, 0.3885], ["Ga", 0.8333, 0.6667, 0.3885], ["Ga", 0.8333, 0.1667, 0.3885], ["N", 0.1667, 0.6667, 0.3744], ["N", 0.3333, 1.0, 0.3744], ["N", 0.1667, 0.1667, 0.3744], ["N", 0.3333, 0.5, 0.3744], ["N", 0.5, 0.8333, 0.3744], ["N", 0.5, 0.3333, 0.3744], ["N", 0.6667, 0.6667, 0.3744], ["N", 0.8333, 1.0, 0.3744], ["N", 0.6667, 0.1667, 0.3744], ["N", 0.8333, 0.5, 0.3744], ["N", 0.0, 0.8333, 0.3744], ["N", 1.0, 0.3333, 0.3744], ["H", 0.3333, 1.0, 0.352], ["H", 0.1667, 0.1667, 0.352], ["H", 0.3333, 0.5, 0.352], ["H", 0.5, 0.8333, 0.352], ["H", 0.6667, 0.6667, 0.352], ["H", 0.6667, 0.1667, 0.352], ["H", 0.8333, 0.5, 0.352], ["H", 0.0, 0.8333, 0.352], ["H", 1.0, 0.3333, 0.352], ["Ga", 0.0063, 0.5046, 0.9987], ["Ga", 0.1639, 0.8322, 0.9983], ["Ga", 0.0051, 0.0022, 0.9996], ["Ga", 0.1648, 0.3373, 0.0014], ["Ga", 0.3316, 0.6746, 0.9994], ["Ga", 0.3358, 0.1735, 0.002], ["Ga", 0.5058, 0.5068, 0.0007], ["Ga", 0.6672, 0.836, 0.0015], ["Ga", 0.503, 0.0, 0.0006], ["Ga", 0.6673, 0.3344, 0.0019], ["Ga", 0.8341, 0.6745, 0.0002], ["Ga", 0.8372, 0.1733, 0.0009], ["N", 0.1662, 0.6702, 0.0148], ["N", 0.3342, 0.0022, 0.0121], ["N", 0.1674, 0.1703, 0.015], ["N", 0.3357, 0.5059, 0.0123], ["N", 0.5005, 0.8351, 0.0153], ["N", 0.5035, 0.3393, 0.0153], ["N", 0.6679, 0.6708, 0.0156], ["N", 0.8377, 0.0046, 0.0127], ["N", 0.6682, 0.1684, 0.015], ["N", 0.8363, 0.5047, 0.012], ["N", 0.0026, 0.8374, 0.0146], ["N", 0.0005, 0.3383, 0.0153], ["Ga", 0.1665, 0.6671, 0.057], ["Ga", 0.3329, 0.9992, 0.0563], ["Ga", 0.1661, 0.1667, 0.0574], ["Ga", 0.3339, 0.5014, 0.0564], ["Ga", 0.4996, 0.8331, 0.0575], ["Ga", 0.5006, 0.3344, 0.0578], ["Ga", 0.667, 0.6671, 0.0577], ["Ga", 0.8344, 0.0007, 0.0566], ["Ga", 0.6667, 0.1665, 0.0575], ["Ga", 0.8347, 0.5013, 0.0563], ["Ga", 0.0008, 0.834, 0.057], ["Ga", 0.9999, 0.3344, 0.0575], ["N", 0.0, 0.5, 0.0712], ["N", 0.1667, 0.8333, 0.0712], ["N", 0.0, 0.0, 0.0712], ["N", 0.1667, 0.3333, 0.0712], ["N", 0.3333, 0.6667, 0.0712], ["N", 0.3333, 0.1667, 0.0712], ["N", 0.5, 0.5, 0.0712], ["N", 0.6667, 0.8333, 0.0712], ["N", 0.5, 0.0, 0.0712], ["N", 0.6667, 0.3333, 0.0712], ["N", 0.8333, 0.6667, 0.0712], ["N", 0.8333, 0.1667, 0.0712], ["Ga", 0.0, 0.5, 0.1142], ["Ga", 0.1667, 0.8333, 0.1142], ["Ga", 0.0, 0.0, 0.1142], ["Ga", 0.1667, 0.3333, 0.1142], ["Ga", 0.3333, 0.6667, 0.1142], ["Ga", 0.3333, 0.1667, 0.1142], ["Ga", 0.5, 0.5, 0.1142], ["Ga", 0.6667, 0.8333, 0.1142], ["Ga", 0.5, 0.0, 0.1142], ["Ga", 0.6667, 0.3333, 0.1142], ["Ga", 0.8333, 0.6667, 0.1142], ["Ga", 0.8333, 0.1667, 0.1142], ["N", 0.1667, 0.6667, 0.1283], ["N", 0.3333, 1.0, 0.1283], ["N", 0.1667, 0.1667, 0.1283], ["N", 0.3333, 0.5, 0.1283], ["N", 0.5, 0.8333, 0.1283], ["N", 0.5, 0.3333, 0.1283], ["N", 0.6667, 0.6667, 0.1283], ["N", 0.8333, 1.0, 0.1283], ["N", 0.6667, 0.1667, 0.1283], ["N", 0.8333, 0.5, 0.1283], ["N", 0.0, 0.8333, 0.1283], ["N", 1.0, 0.3333, 0.1283], ["Ga", 0.1667, 0.6667, 0.1713], ["Ga", 0.3333, 1.0, 0.1713], ["Ga", 0.1667, 0.1667, 0.1713], ["Ga", 0.3333, 0.5, 0.1713], ["Ga", 0.5, 0.8333, 0.1713], ["Ga", 0.5, 0.3333, 0.1713], ["Ga", 0.6667, 0.6667, 0.1713], ["Ga", 0.8333, 1.0, 0.1713], ["Ga", 0.6667, 0.1667, 0.1713], ["Ga", 0.8333, 0.5, 0.1713], ["Ga", 0.0, 0.8333, 0.1713], ["Ga", 1.0, 0.3333, 0.1713], ["N", 0.0, 0.5, 0.1854], ["N", 0.1667, 0.8333, 0.1854], ["N", 0.0, 0.0, 0.1854], ["N", 0.1667, 0.3333, 0.1854], ["N", 0.3333, 0.6667, 0.1854], ["N", 0.3333, 0.1667, 0.1854], ["N", 0.5, 0.5, 0.1854], ["N", 0.6667, 0.8333, 0.1854], ["N", 0.5, 0.0, 0.1854], ["N", 0.6667, 0.3333, 0.1854], ["N", 0.8333, 0.6667, 0.1854], ["N", 0.8333, 0.1667, 0.1854], ["Ga", 0.0, 0.5, 0.2284], ["Ga", 0.1667, 0.8333, 0.2284], ["Ga", 0.0, 0.0, 0.2284], ["Ga", 0.1667, 0.3333, 0.2284], ["Ga", 0.3333, 0.6667, 0.2284], ["Ga", 0.3333, 0.1667, 0.2284], ["Ga", 0.5, 0.5, 0.2284], ["Ga", 0.6667, 0.8333, 0.2284], ["Ga", 0.5, 0.0, 0.2284], ["Ga", 0.6667, 0.3333, 0.2284], ["Ga", 0.8333, 0.6667, 0.2284], ["Ga", 0.8333, 0.1667, 0.2284], ["N", 0.1667, 0.6667, 0.2425], ["N", 0.3333, 1.0, 0.2425], ["N", 0.1667, 0.1667, 0.2425], ["N", 0.3333, 0.5, 0.2425], ["N", 0.5, 0.8333, 0.2425], ["N", 0.5, 0.3333, 0.2425], ["N", 0.6667, 0.6667, 0.2425], ["N", 0.8333, 1.0, 0.2425], ["N", 0.6667, 0.1667, 0.2425], ["N", 0.8333, 0.5, 0.2425], ["N", 0.0, 0.8333, 0.2425], ["N", 1.0, 0.3333, 0.2425], ["H", 0.3333, 1.0, 0.2649], ["H", 0.1667, 0.1667, 0.2649], ["H", 0.3333, 0.5, 0.2649], ["H", 0.5, 0.8333, 0.2649], ["H", 0.6667, 0.6667, 0.2649], ["H", 0.6667, 0.1667, 0.2649], ["H", 0.8333, 0.5, 0.2649], ["H", 0.0, 0.8333, 0.2649], ["H", 1.0, 0.3333, 0.2649], ["O", 0.2146, 0.3116, 0.7047], ["O", 0.9307, 0.0718, 0.7062], ["O", 0.6229, 0.2874, 0.8601], ["O", 0.5495, 0.5109, 0.9601], ["Al", 0.0831, 0.1426, 0.8847], ["Al", 0.5747, 0.1665, 0.8309], ["Al", 0.4971, 0.8273, 0.9432], ["O", 0.1588, 0.9542, 0.8101], ["Al", 0.9592, 0.6133, 0.8784], ["Al", 0.3413, 0.9741, 0.6759], ["Al", 0.5332, 0.9451, 0.7299], ["O", 0.3938, 0.6714, 0.656], ["Al", 0.9794, 0.4555, 0.7236], ["Al", 0.3907, 0.3084, 0.8259], ["Al", 0.0822, 0.5313, 0.7796], ["O", 0.3295, 0.7261, 0.9607], ["O", 0.9407, 0.7229, 0.85], ["Al", 0.7601, 0.3151, 0.888], ["O", 0.4264, 0.3606, 0.862], ["O", 0.3241, 0.5865, 0.7123], ["Al", 0.5101, 0.4232, 0.7655], ["O", 0.826, 0.4481, 0.7039], ["O", 0.4651, 0.9556, 0.6532], ["Al", 0.7984, 0.0192, 0.677], ["Al", 0.4883, 0.634, 0.7353], ["Al", 0.2608, 0.0081, 0.8458], ["Hf", 0.8079, 0.7943, 0.8702], ["O", 0.0377, 0.7076, 0.9108], ["O", 0.1254, 0.3033, 0.9617], ["O", 0.2075, 0.8287, 0.8494], ["Al", 0.5122, 0.2137, 0.7335], ["O", 0.4575, 0.8735, 0.9076], ["O", 0.3847, 0.7118, 0.8549], ["Al", 0.1735, 0.1864, 0.9469], ["O", 0.0477, 0.5027, 0.9593], ["O", 0.884, 0.7071, 0.7305], ["Al", 0.6677, 0.1674, 0.9467], ["O", 0.0883, 0.275, 0.858], ["O", 0.8535, 0.6574, 0.6654], ["O", 0.1291, 0.6484, 0.81], ["Al", 0.0183, 0.6548, 0.6738], ["Al", 0.8081, 0.7337, 0.7662], ["O", 0.9151, 0.4607, 0.7608], ["O", 0.3689, 0.0638, 0.8823], ["Al", 0.5007, 0.0265, 0.8883], ["Al", 0.4875, 0.269, 0.6742], ["O", 0.0194, 0.2341, 0.9097], ["Al", 0.8739, 0.3663, 0.8271], ["O", 0.3847, 0.2228, 0.759], ["O", 0.6362, 0.8135, 0.9617], ["O", 0.6359, 0.3711, 0.7571], ["O", 0.7173, 0.2367, 0.8059], ["O", 0.1974, 0.1143, 0.8601], ["Al", 0.3522, 0.2141, 0.8866], ["O", 0.6369, 0.608, 0.752], ["O", 0.9604, 0.7334, 0.7829], ["O", 0.0994, 0.1856, 0.757], ["O", 0.4241, 0.119, 0.7006], ["O", 0.2311, 0.2627, 0.8077], ["Al", 0.5128, 0.8447, 0.6727], ["Al", 0.0114, 0.3517, 0.881], ["Al", 0.0587, 0.7695, 0.8171], ["O", 0.1775, 0.7224, 0.7559], ["Al", 0.1532, 0.664, 0.9377], ["O", 0.1253, 0.4592, 0.7488], ["O", 0.347, 0.1268, 0.6533], ["O", 0.97, 0.4954, 0.6543], ["O", 0.3404, 0.2257, 0.9627], ["O", 0.9161, 0.3804, 0.911], ["O", 0.7856, 0.4892, 0.8881], ["O", 0.165, 0.8232, 0.6603], ["O", 0.0509, 0.5318, 0.8618], ["Al", 0.052, 0.7738, 0.749], ["O", 0.5417, 0.0127, 0.8509], ["O", 0.7699, 0.7204, 0.9111], ["Al", 0.7844, 0.9222, 0.7988], ["O", 0.2196, 0.6066, 0.9081], ["O", 0.2246, 0.1961, 0.9113], ["O", 0.9357, 0.0632, 0.8134], ["O", 0.7549, 0.7393, 0.8051], ["O", 0.171, 0.3665, 0.6552], ["Al", 0.0549, 0.235, 0.683], ["Hf", 0.3547, 0.4902, 0.679], ["Al", 0.7569, 0.373, 0.7798], ["O", 0.9743, 0.953, 0.8951], ["Al", 0.0606, 0.2378, 0.8197], ["O", 0.8362, 0.9086, 0.7612], ["O", 0.5681, 0.0994, 0.7457], ["O", 0.8228, 0.7191, 0.9618], ["Al", 0.6063, 0.4318, 0.8759], ["O", 0.6599, 0.3156, 0.6575], ["O", 0.0189, 0.3729, 0.8073], ["Al", 0.2061, 0.3598, 0.7414], ["O", 0.4082, 0.1513, 0.8223], ["O", 0.0927, 0.6309, 0.7064], ["O", 0.4698, 0.7787, 0.746], ["O", 0.6755, 0.8718, 0.6546], ["O", 0.3801, 0.4638, 0.7542], ["O", 0.6208, 0.8959, 0.8059], ["Al", 0.5067, 0.3434, 0.9467], ["O", 0.8078, 0.4862, 0.8135], ["Al", 0.2688, 0.7031, 0.7251], ["Al", 0.389, 0.694, 0.8948], ["Hf", 0.975, 0.8292, 0.9319], ["O", 0.6635, 0.5911, 0.8565], ["O", 0.6822, 0.8617, 0.8638], ["O", 0.0484, 0.0135, 0.9588], ["Hf", 0.2078, 0.1032, 0.7791], ["O", 0.1232, 0.7966, 0.9588], ["O", 0.9648, 0.326, 0.6982], ["O", 0.6253, 0.2926, 0.9614], ["O", 0.5338, 0.4412, 0.8051], ["O", 0.5492, 0.3687, 0.7078], ["Al", 0.9778, 0.0265, 0.7387], ["O", 0.6417, 0.9538, 0.7004], ["O", 0.3743, 0.8584, 0.7029], ["Hf", 0.72, 0.564, 0.7052], ["O", 0.1002, 0.9581, 0.7455], ["O", 0.5036, 0.6794, 0.9194], ["O", 0.9762, 0.0826, 0.655], ["Al", 0.2095, 0.6735, 0.8452], ["O", 0.8341, 0.2104, 0.9607], ["O", 0.6446, 0.1596, 0.9088], ["O", 0.8037, 0.1732, 0.6579], ["O", 0.5117, 0.3385, 0.9092], ["O", 0.5461, 0.0013, 0.9607], ["O", 0.85, 0.2778, 0.86], ["Al", 0.8317, 0.3391, 0.6742], ["Al", 0.5574, 0.8645, 0.8406], ["Al", 0.7036, 0.5718, 0.8201], ["O", 0.4666, 0.4171, 0.6558], ["Al", 0.9935, 0.3297, 0.94], ["Al", 0.6448, 0.679, 0.9402], ["O", 0.5608, 0.6168, 0.6998]]}, "definitions": "The barrier for holes is the channel's valence edge less the insulator's, and that for electrons is the insulator's conduction edge less the channel's. By our own rule, the glass's valence edge passes over one filled level for every 20 anions, which in oxides usually puts it 0.2 to 0.7 eV under the highest, and with nitrogen can put it further. Its conduction edge passes over up to as many empty levels that are spread over fewer than ten atoms.", "run_times": ["r²SCAN and HSE06 on the channel's crystal (4 atoms): 11 s on 16 vCPUs (Intel Xeon).", "melt, quench and vibrations of the glass with PET-MAD, 6 runs (120 atoms): 1,011 to 3,952 s each on 4 vCPUs (AMD EPYC, Intel Xeon).", "r²SCAN relaxation of the glass in the DFT code, 6 runs (120 atoms): 106 to 282 s each on 16 vCPUs (AMD EPYC, Intel Xeon).", "levels of the glass in the DFT code, once with HSE06 and twice with dielectric-dependent PBE0, 6 runs (120 atoms): 231 to 403 s each on 16 vCPUs (AMD EPYC, Intel Xeon).", "melt and quench of the insulator on the channel with PET-MAD, 10 runs (302 atoms): 782 to 4,257 s each on 16 vCPUs (AMD EPYC, Intel Xeon).", "r²SCAN relaxation of the stack in the DFT code, 10 runs (392 atoms): 305 to 552 s each on 16 vCPUs (AMD EPYC, Intel Xeon)."]}